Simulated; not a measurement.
{"formula": "VS4", "space_group": "C2/c", "property": "Bader charges", "method": {"name": "r²SCAN+rVV10, with Bader's analysis of the density", "program": "our DFT code", "known_error": "In our tests on over 100 crystals, our DFT code's and VASP's mean charges of an element differed by 0.01 e in the median, and by about 0.3 e at most, in perchlorates, where our DFT code's match a calculation with all the electrons."}, "notes": ["A Bader charge is not an oxidation state: in a salt it's usually smaller, and in an alloy it also counts how the atoms share the space.", "Our own script averages the atoms' charges, and gives any maximum of the density on a bond between two like atoms of a non-metal or metalloid to those atoms.", "The remaining notes are on the crystal's structure and ground state.", "Without a U, the gap in r²SCAN+rVV10 of a compound with moments on an open d shell can be several times too narrow.", "r²SCAN+rVV10 can choose the wrong magnetic order, or give one to a crystal that really has none."], "values": {"mean_charges_e": {"V": 1.5, "S": -0.37}, "mean_basin_volumes_Å3": {"V": 8.8, "S": 24.1}}, "structure": {"cell": {"a": 12.808, "b": 10.344, "c": 6.792, "beta": 110.87}, "sites": [["V", "8f", 0.1259, 0.2486, 0.3759], ["S", "8f", 0.0168, 0.3464, 0.0278], ["S", "8f", 0.0317, 0.1509, 0.0422], ["S", "8f", 0.2225, 0.2021, 0.7443], ["S", "8f", 0.247, 0.0687, 0.5467]], "relaxed_in": "r²SCAN+rVV10", "starting_structure": "a measured one from the Crystallography Open Database"}, "ground_state": {"method": "r²SCAN+rVV10", "program": "our DFT code", "energy_above_hull_meV_per_atom": 0, "magnetic_order": "antiferromagnetic"}, "run_times": {"this_property": ["Our DFT code, r²SCAN+rVV10 single point with Bader charges (40 atoms, 54 k-points, spin-polarised): 76 s on 16 vCPUs (Intel Xeon)."]}}